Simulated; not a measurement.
{"formula": "LaAsP4", "space_group": "P2_1/m", "property": "relaxed structure and formation energy", "method": {"name": "r²SCAN", "program": "dft", "known_error": "On compounds other than oxides and halides in our tests, it missed measured formation enthalpies by 0.06 eV per atom and volumes by 1.6% on average. Its competing phases and elements may have used any of our builds. Put on one zero, their energies agreed within 0.13 meV per atom in nine of ten, but about one magnetic run in fifty ended in another state."}, "notes": ["The hull is built from a list of measured and predicted phases of these elements, in the same method. Most of those were relaxed by a learned potential and then loosely by DFT, which in a few left the potential's cell as it was.", "A label such as P1 counts that element's sites, in the structure's order.", "Our list of phases has no other structure of this formula, so none was compared."], "caution": "Some of these results are doubtful; see the notes after them.", "structure": {"cell": {"a": 5.132, "b": 9.862, "c": 5.597, "beta": 102.21}, "sites": [["La", "2e", 0.0085, 0.25, 0.1488], ["As", "2e", 0.7101, 0.25, 0.5921], ["P", "4f", 0.2975, 0.0265, 0.8989], ["P", "4f", 0.3803, 0.0841, 0.5507]], "relaxed_in": "r²SCAN", "before_relaxation": {"source": "a calculated one, made by putting other elements into a structure from the Materials Project or the Crystallography Open Database and relaxing it with the learned potential PET-OMat", "space_group": "P2_1/m", "cell": {"a": 5.091, "b": 9.903, "c": 5.617, "beta": 101.9}, "sites": [["La", "2e", 0.0089, 0.25, 0.1502], ["As", "2e", 0.7179, 0.25, 0.5963], ["P", "4f", 0.2942, 0.0257, 0.9001], ["P", "4f", 0.3794, 0.0844, 0.5508]]}}, "values": {"formation_energy_eV_per_atom": -0.674, "energy_above_hull_meV_per_atom": 4, "cohesive_energy_eV_per_atom": 4.06, "band_gap_eV": 0.27, "gap_is_direct": false, "least_direct_gap_eV": 1.0, "density_g_per_cm3": 4.05, "volume_Å3_per_atom": 23.07, "magnetic_order": "none", "dimensions_of_bonding": 3, "is_polar": false, "nearest_neighbours_Å": {"P–P": 2.16, "As–P": 2.33, "La–P": 3.09}, "neighbours": {"La": "6 P (2 at 3.09, 2 at 3.13 and 2 at 3.15 Å) and 2 As at 3.17 and 3.18 Å [LaP₆As₂ square antiprism; 1 more As at 3.92 Å]", "As": "2 P at 2.33 Å (89° apart) and 2 La at 3.17 and 3.18 Å", "P1": "2 P at 2.16 and 2.21 Å (100° apart) and 2 La at 3.13 and 3.15 Å", "P2": "2 P at 2.16 and 2.21 Å, 1 As at 2.33 Å and 1 La at 3.09 Å"}, "lowest_mixture_of_other_formulas": [{"formula": "LaP5", "space_group": "P2_1/m", "share_of_atoms": 0.8, "formation_energy_eV_per_atom": -0.693, "structure_is_from": "the Materials Project"}, {"formula": "LaAs2", "space_group": "P2_1/c", "share_of_atoms": 0.1, "formation_energy_eV_per_atom": -1.237, "structure_is_from": "the Materials Project"}, {"formula": "As", "share_of_atoms": 0.1}], "energy_above_that_mixture_meV_per_atom": 4}, "notes_on_the_results": {"notes": ["DFT reaches this structure both by itself and after a learned potential has taken the relaxation's first steps. No distortion of lower symmetry was looked for, except any that an order of spins or orbitals brings, so the crystal may be unstable against one.", "With a gap as narrow as this crystal's, r²SCAN can put the wrong valley lowest, as it does in Ge.", "Through its 6 P, La shares edges with 2 La. That count leaves out As.", "The formation energy is relative to double hcp La, black As (not its usual form) and black P (measured enthalpies usually start from red P or else from white P, which lies higher).", "No moments survive from a start with parallel spins.", "The band gap is indirect, from the zone-boundary point k = (0.5, 0, 0) to the zone-boundary point k = (0, 0, 0.5). The least direct gap lies at Γ. Here k is in the reciprocal axes of the conventional cell.", "In r²SCAN, a gap as narrow as this crystal's is often half the real one, or less."]}, "run_times": {"relaxation_and_ground_state": ["The learned potential PET-MAD, first guess at the structure, which DFT may not use (12 atoms): 14 s on 4 vCPUs (Intel Xeon).", "r²SCAN single point, 7 runs (12 atoms): from 8 s (48 k-points, light settings) to 17 s (144 k-points) on 4 vCPUs (AMD EPYC), summing to 98 s.", "r²SCAN relaxation, 2 runs (12 atoms): 12 s (90 k-points, 9 steps) and 12 s (40 k-points, 6 steps) on 16 vCPUs (AMD EPYC).", "r²SCAN single point with band energies, 2 runs (12 atoms, 84 k-points): 8 s (bands at 40 k-points) and 12 s (bands at 173 k-points) on 16 vCPUs (AMD EPYC).", "Together these used 19 vCPU-minutes."]}}